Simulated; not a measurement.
{"property": "migration barrier of a dopant or an impurity", "host": "BAs", "host_structure": "zinc-blende", "guest": "N", "defect": "interstitial N", "charge": 1, "unpaired_electrons": 0, "choice_of_charge": "A rough first look in r²SCAN tried the charges +3, +1, 0 and −1, and set aside +3, for which it had no lowest form that held its carriers. This one was taken as the lowest of the rest over part of the gap. It needn't be the stable one at a given Fermi level.", "definition": "The highest point of the lowest path that was found on which the guest can travel without end in at least one direction, counted from the defect's lowest form (a form is a relaxed local minimum), at a fixed charge and spin. As for diffusion in equilibrium, the path needn't pass through that form, though a guest that starts there has to get out of it first. The guest may take a host atom's site while that atom stays beside it (within 3.3 Å for the lowest form, unless the path has a lower one, and about 4.7 Å on the way, or 0.3 Å more in the larger cell). It leaves out the energy to form the defect, and any trapping at others.", "method": "Plane-wave PAW DFT in our DFT code, on the host's r²SCAN lattice, with the supercell fixed and all atoms free. Forms were relaxed from many starts and joined by climbing-image elastic bands, in r²SCAN at 420 eV, in 64 sites with 2×2×2 k-points. The search then went on from its low forms and hops in 216 sites with one mean-value k-point. In all it took 92 relaxations and 66 bands in r²SCAN. r²SCAN's barrier is from single points on the deciding structures, at 520 eV with 2×2×2 k-points. HSE06's adds to each of those the change from r²SCAN to HSE06 in the 64-site cell, where both relaxed the forms and the bands. HSE06 had no search of its own. The barrier has no spin polarisation. Single points at 420 eV, with the searches' k-points, then tested the lowest form and the highest saddle against r²SCAN's triplet and, if that lay under 2.5 eV above, against a start with opposite spins. Warnings about magnetism can come from those. A charged cell has a uniform background, and no correction, which would nearly cancel in a barrier. There is no zero-point, thermal, spin–orbit or added dispersion term.", "known_errors": "Against measured barriers of interstitials, r²SCAN missed 13 in covalent semiconductors, mostly silicon, by 0.11 eV on average (at worst 0.75 too low); 5 of H, Li and He in TiO₂, SnO₂ and In₂O₃ by 0.42 eV on average (at worst 1.15 too low); and 10 loosely measured ones, most in nitrides, by 0.43 eV on average (at worst 1.15 too low). HSE06 did about as well. None was of a halogen or in HfO₂, ZrO₂ or Al₂O₃, and a measured barrier can include trapping or be along a harder direction. The search can miss a lower form or path. A second one, with other random starts and twice the effort, moved 3 of 97 barriers by over 0.1 eV. VASP, on the same structures, came within 0.02 eV of 18 r²SCAN barriers of closed-shell defects in hosts with a gap, on average, and 0.11 at worst.", "migration_barrier_eV": {"r2SCAN": 1.45, "HSE06": 1.72}, "r2SCAN_barrier_is_for_travel": "in all three dimensions", "directions": {"about": "These are r²SCAN's as relaxed, and those by extent count from form A. Directions and planes are in the conventional cell, and stand for their equivalents, which together may span more dimensions than one path does. All but the lowest had a lighter search, and so are upper bounds.", "r2SCAN_barriers_by_extent_of_travel_eV": {"in all three dimensions": 1.41}}, "path": {"about": "Structures and energies here are r²SCAN's as relaxed, before the final single points, and energies count from form A. A letter stands for all of a form's copies by symmetry, and a hop may be taken either way. Up to five of the lowest forms are listed, with those on the path. Other atoms than those named may lie well off their sites. A hop's end can differ from its form's energy, since with few k-points the copies do, and since nearly alike structures count as one form.", "forms": {"A": {"r2SCAN_energy_eV": 0.0, "is": "N 0.8 Å from a site of B. Nearest to the guest are 1 B at 1.38 Å and 2 As at 1.86 Å."}, "B": {"r2SCAN_energy_eV": 0.33, "is": "N between the sites. Nearest to the guest are 2 B at 1.43 to 1.48 Å and 1 As at 1.77 Å."}}, "hops": [{"hop": 1, "between": ["A", "B"], "largest_moves": "N by 1.4 Å and B by 1.1 Å", "r2SCAN_energies_along_it_eV": [0.0, 0.51, 1.41, 0.5, 0.51, 0.52], "is_the_highest": true}, {"hop": 2, "between": ["B", "B"], "largest_moves": "As by 0.7 Å", "r2SCAN_energies_along_it_eV": [0.33, 0.37, 0.38, 0.37, 0.33]}], "a_sequence_of_hops_that_repeats": [1, 2, 1], "at_the_highest_saddle": "Nearest to the guest are 1 B at 1.44 Å, 1 As at 1.76 Å and 1 B at 2.03 Å."}, "r2SCAN_as_relaxed_by_sites_in_the_supercell_eV": {"64": 1.47, "216": 1.42, "64, for the larger cell's form and saddle": 1.47}, "structures": {"about": "The cells are the host's r²SCAN ones. The atoms are those within 4.5 Å of the guest, in Å from it, as r²SCAN relaxed them. The saddle needn't lie beside the lowest form.", "space_group": "F-43m (216)", "conventional_cell_ang": [[4.784, 0.0, 0.0], [0.0, 4.784, 0.0], [0.0, 0.0, 4.784]], "supercell_ang": [[0.0, -14.351, 0.0], [-14.351, 0.0, 0.0], [0.0, 0.0, -14.351]], "lowest_form": ["N 0.00 0.00 0.00", "B 0.00 0.01 1.38", "As 1.25 -1.24 -0.61", "As -1.24 1.25 -0.61", "As -1.27 -1.26 2.24", "As 1.27 1.28 2.24", "B -0.02 -2.44 -1.64", "B -2.45 -0.01 -1.64", "B 2.45 0.03 -1.64", "B 0.02 2.46 -1.64", "As -1.21 -1.20 -2.80", "As 1.21 1.22 -2.80", "B 2.33 -2.32 0.85", "B -2.33 2.34 0.86", "B -2.37 -2.36 0.86", "B 2.37 2.38 0.86", "As -1.19 -3.57 -0.35", "As -3.58 -1.18 -0.35", "As 3.58 1.19 -0.35", "As 1.19 3.59 -0.35", "B 0.00 0.01 -3.97", "B 0.01 -2.43 3.33", "B 2.44 0.00 3.33", "B -2.44 0.01 3.34", "B -0.01 2.45 3.34", "As 1.17 -3.56 2.05", "As 3.57 -1.16 2.05", "As -3.58 1.18 2.05", "As -1.17 3.58 2.05"], "highest_saddle": ["N 0.00 0.00 0.00", "B 0.34 1.23 -0.65", "As -1.57 -0.23 0.76", "B 0.14 -1.13 1.68", "As 1.42 0.02 -1.96", "As 1.29 -2.39 0.53", "B 2.51 -1.19 -0.67", "B -2.49 -1.32 -0.64", "As 1.39 2.48 0.57", "As -1.08 2.37 -1.79", "As -1.11 -2.36 -1.81", "As 1.28 0.03 2.94", "B 0.10 -1.16 -3.03", "B -2.43 1.24 1.81", "B 2.51 1.22 1.75", "B 0.08 -3.58 -0.64", "As 3.68 0.01 0.55", "As -1.12 2.39 2.93", "B -2.29 1.18 -3.00", "As -1.15 -2.40 2.97", "B 0.09 3.59 1.74", "As -3.55 0.00 -1.84", "B 2.56 1.23 -3.12", "B -2.30 3.58 -0.63", "B 0.07 1.20 4.14", "As -3.55 2.42 0.55", "As -1.11 0.01 -4.22", "As -3.62 -2.48 0.57", "B 2.53 3.64 -0.66"]}, "warnings_in_any_run_including_those_set_aside": {"cutoff_below_recommended": "The cutoff of 420 eV is below the recommended 500 eV.", "lost_moment": "An atom or the cell lost its initial magnetic moment.", "changed_spin": "The magnetic moment of an atom or the cell changed by 0.2 Bohr magnetons between two SCF runs.", "barrier_in_doubt": "The path is highest at an end point, so it has no barrier, to the accuracy of force_tolerance.", "neb_end_point": "The last end point has a residual force of 0.182 eV/Å, so the barrier from this end point is underestimated."}, "run_times": ["a first look at one charge, with several r²SCAN relaxations side by side, in our DFT code (65 atoms): 621 s on 16 vCPUs (AMD EPYC).", "a stretch of the search, which is many r²SCAN relaxations and elastic bands, in our DFT code, 4 runs (65 to 217 atoms): 2,510 to 6,663 s each on 16 vCPUs (AMD EPYC).", "r²SCAN single point, in our DFT code, 2 runs (65 atoms): 37 to 44 s each on 16 vCPUs (AMD EPYC).", "r²SCAN single point, at the higher cutoff and on the finer mesh, in our DFT code, 2 runs (217 atoms): 208 to 213 s each on 16 vCPUs (AMD EPYC).", "relaxations in r²SCAN and then in HSE06, in our DFT code (65 atoms): 147 s on 16 vCPUs (AMD EPYC).", "elastic bands in r²SCAN and then in HSE06, with their ends' relaxations, in our DFT code (65 atoms): 821 s on 16 vCPUs (AMD EPYC).", "HSE06 single point, in our DFT code (65 atoms): 103 s on 16 vCPUs (AMD EPYC).", "r²SCAN single points that test a closed shell against spin-polarised states, in our DFT code (217 atoms): 633 s on 16 vCPUs (AMD EPYC).", "r²SCAN and HSE06 single points that test a closed shell against spin-polarised states, in our DFT code, 2 runs (65 atoms): 665 to 678 s each on 16 vCPUs (AMD EPYC)."]}